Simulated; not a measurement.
{"series": "Permittivity and gap: perovskite ATiO₃ with 1 A vacancy and 1 O vacancy in 8 formula units, in the lowest arrangement found, stress-free", "what_changes": "A", "about": "These values are gathered from the members' own records, and the series may have further members that aren't given here. A pair of members is compared in the methods that have both. The methods disagree on it if two put it in opposite orders, each by more than any stated margin, and it's otherwise too close to tell if one is within that margin. Signs are counted likewise. A percentage is null where the mean size is within the margin. Agreement between methods doesn't show that they're right.", "quantities": [{"quantity": "1000 over the mean static permittivity", "methods_and_checks": [{"for": ["Ba"], "about": "DFT in VASP at 0 K, in small ordered cells, from structures that the learned potential PET-MAD proposed. Each functional has its own relaxations. A ferroelectric cell's permittivity is that of one frozen domain. So a dopant or strain that makes it more polar can lower it here, and yet raise it at room temperature, by bringing the Curie point nearer. No such permittivity has a check against measurements. Of the checks against measurements that bear on such cells, r²SCAN+rVV10 passed 2 and missed 3, as the members' records say. It missed the check of changes with doping and alloying. A doped cell is one arrangement in one shape of cell, either of which can decide the sign of a change."}, {"for": ["Ca"], "about": "DFT in VASP at 0 K, in small ordered cells, from structures that the learned potential PET-MAD proposed. Each functional has its own relaxations. A ferroelectric cell's permittivity is that of one frozen domain. So a dopant or strain that makes it more polar can lower it here, and yet raise it at room temperature, by bringing the Curie point nearer. No such permittivity has a check against measurements. Of the checks against measurements that bear on such cells, r²SCAN+rVV10 passed 2 and missed 3, as the members' records say. It missed the check of changes with doping and alloying. A doped cell is one arrangement in one shape of cell, either of which can decide the sign of a change. Undoped CaTiO₃'s permittivity in r²SCAN+rVV10 is about 290 to 590 along its axes, against a measured 170 at room temperature (quoted by Železný and others)."}, {"for": ["Sr"], "about": "DFT in VASP at 0 K, in small ordered cells, from structures that the learned potential PET-MAD proposed. Each functional has its own relaxations. A ferroelectric cell's permittivity is that of one frozen domain. So a dopant or strain that makes it more polar can lower it here, and yet raise it at room temperature, by bringing the Curie point nearer. No such permittivity has a check against measurements. Of the checks against measurements that bear on such cells, r²SCAN+rVV10 passed 2 and missed 3, as the members' records say. It missed the check of changes with doping and alloying. A doped cell is one arrangement in one shape of cell, either of which can decide the sign of a change. Undoped SrTiO₃ is slightly ferroelectric here in r²SCAN+rVV10 and PBEsol, but not in the LDA, so a change that undoes this can raise its permittivity. The real crystal isn't polar even when cold, because of its ions' quantum motion, which is left out here."}], "members": [{"member": "Ba", "note": "By formal charges, its ions' shifts give a polarisation in µC/cm² of 18.3 in r²SCAN+rVV10, 17.8 in PBEsol and 16.4 in the LDA. Its own record lists a doubt.", "r²SCAN+rVV10": 17.1, "PBEsol": 14.8, "LDA": 9.3}, {"member": "Ca", "note": "By formal charges, its ions' shifts give a polarisation in µC/cm² of 17.9 in r²SCAN+rVV10, 18.6 in PBEsol and 16.3 in the LDA. Its own record lists a doubt.", "r²SCAN+rVV10": 12.7, "PBEsol": 13.6, "LDA": 8.1}, {"member": "Sr", "note": "By formal charges, its ions' shifts give a polarisation in µC/cm² of 14.3 in r²SCAN+rVV10, 16.2 in PBEsol and 13 in the LDA. Its own record lists a doubt.", "r²SCAN+rVV10": 7.9, "PBEsol": 7.4, "LDA": 6.2}], "agreement": {"margin": 0.3, "all methods": {"on_each_member's_sign": {"agree": 3, "disagree": 0}, "on_each_pair's_order": {"agree": 3, "disagree": 0}}, "PBEsol against r²SCAN+rVV10": {"on_each_member's_sign": {"agree": 3, "disagree": 0}, "on_each_pair's_order": {"agree": 3, "disagree": 0}, "mean_difference": -0.633, "mean_absolute_difference_as_percent_of_the_mean_size": 9.8, "mean_absolute_difference_in_changes_between_members_as_percent_of_their_mean_size": 34.8}, "LDA against r²SCAN+rVV10": {"on_each_member's_sign": {"agree": 3, "disagree": 0}, "on_each_pair's_order": {"agree": 3, "disagree": 0}, "mean_difference": -4.7, "mean_absolute_difference_as_percent_of_the_mean_size": 37.4, "mean_absolute_difference_in_changes_between_members_as_percent_of_their_mean_size": 66.3}}}, {"quantity": "the permittivity between fields of ±1 MV/cm along the most polarisable axis", "methods_and_checks": ["DFT in VASP at 0 K, in small ordered cells, from structures that the learned potential PET-MAD proposed. Each functional has its own relaxations. Of the checks against measurements that bear on such cells, r²SCAN+rVV10 passed none and missed 1, as the members' records say. A doped cell is one arrangement in one shape of cell, either of which can decide the sign of a change."], "members": [{"member": "Ba", "note": "The field switches it in every functional. Its own record lists a doubt.", "r²SCAN+rVV10": 212.0, "PBEsol": 213.0, "LDA": 178.0}, {"member": "Ca", "note": "The field switches it in r²SCAN+rVV10 and PBEsol. Its own record lists a doubt.", "r²SCAN+rVV10": 146.0, "PBEsol": 160.0, "LDA": 119.0}, {"member": "Sr", "note": "The field switches it in r²SCAN+rVV10 and PBEsol. Its own record lists a doubt.", "r²SCAN+rVV10": 165.0, "PBEsol": 168.0, "LDA": 135.0}], "agreement": {"margin": 5.3, "all methods": {"on_each_member's_sign": {"agree": 3, "disagree": 0}, "on_each_pair's_order": {"agree": 3, "disagree": 0}}, "PBEsol against r²SCAN+rVV10": {"on_each_member's_sign": {"agree": 3, "disagree": 0}, "on_each_pair's_order": {"agree": 3, "disagree": 0}, "mean_difference": 6.0, "mean_absolute_difference_as_percent_of_the_mean_size": 3.4, "mean_absolute_difference_in_changes_between_members_as_percent_of_their_mean_size": 19.7}, "LDA against r²SCAN+rVV10": {"on_each_member's_sign": {"agree": 3, "disagree": 0}, "on_each_pair's_order": {"agree": 3, "disagree": 0}, "mean_difference": -30.3, "mean_absolute_difference_as_percent_of_the_mean_size": 17.4, "mean_absolute_difference_in_changes_between_members_as_percent_of_their_mean_size": 10.6}}}, {"quantity": "the gap, in eV", "methods_and_checks": ["DFT in VASP at 0 K, in small ordered cells, from structures that the learned potential PET-MAD proposed. Each functional has its own relaxations, but for the hybrids and any G₀W₀, which are on the r²SCAN+rVV10 structures. Of the checks against measurements that bear on such cells, HSE06 passed 1 and missed none, as the members' records say. A doped cell is one arrangement in one shape of cell, either of which can decide the sign of a change."], "members": [{"member": "Ba", "note": "Its own record lists a doubt.", "r²SCAN+rVV10": 2.45, "PBEsol": 2.04, "LDA": 1.99, "HSE06": 3.59, "dielectric-dependent hybrid": 3.65}, {"member": "Ca", "note": "Its own record lists a doubt.", "r²SCAN+rVV10": 2.88, "PBEsol": 2.5, "LDA": 2.46, "HSE06": 4.07, "dielectric-dependent hybrid": 4.1}, {"member": "Sr", "note": "Its own record lists a doubt.", "r²SCAN+rVV10": 2.39, "PBEsol": 1.99, "LDA": 1.92, "HSE06": 3.52, "dielectric-dependent hybrid": 3.52}], "agreement": {"margin": 0.02, "all methods": {"on_each_member's_sign": {"agree": 3, "disagree": 0}, "on_each_pair's_order": {"agree": 3, "disagree": 0}}, "PBEsol against r²SCAN+rVV10": {"on_each_member's_sign": {"agree": 3, "disagree": 0}, "on_each_pair's_order": {"agree": 3, "disagree": 0}, "mean_difference": -0.397, "mean_absolute_difference_as_percent_of_the_mean_size": 15.4, "mean_absolute_difference_in_changes_between_members_as_percent_of_their_mean_size": 6.1}, "LDA against r²SCAN+rVV10": {"on_each_member's_sign": {"agree": 3, "disagree": 0}, "on_each_pair's_order": {"agree": 3, "disagree": 0}, "mean_difference": -0.45, "mean_absolute_difference_as_percent_of_the_mean_size": 17.5, "mean_absolute_difference_in_changes_between_members_as_percent_of_their_mean_size": 10.2}, "HSE06 against r²SCAN+rVV10": {"on_each_member's_sign": {"agree": 3, "disagree": 0}, "on_each_pair's_order": {"agree": 3, "disagree": 0}, "mean_difference": 1.15, "mean_absolute_difference_as_percent_of_the_mean_size": 44.8, "mean_absolute_difference_in_changes_between_members_as_percent_of_their_mean_size": 12.2}, "dielectric-dependent hybrid against r²SCAN+rVV10": {"on_each_member's_sign": {"agree": 3, "disagree": 0}, "on_each_pair's_order": {"agree": 3, "disagree": 0}, "mean_difference": 1.18, "mean_absolute_difference_as_percent_of_the_mean_size": 46.0, "mean_absolute_difference_in_changes_between_members_as_percent_of_their_mean_size": 18.4}}}]}